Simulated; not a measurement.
{"formula": "Rh3ZnIn3", "space_group": "R-3m", "property": "relaxed structure and formation energy", "method": {"name": "r²SCAN", "program": "dft", "known_error": "On alloys and other crystals with few anions or none in our tests, it missed measured formation enthalpies by 0.05 eV per atom and volumes by 1.5% on average. Its competing phases and elements may have used any of our builds. Put on one zero, their energies agreed within 0.13 meV per atom in nine of ten, but about one magnetic run in fifty ended in another state."}, "notes": ["A learned potential took the relaxation's first steps, and DFT finished it. No distortion of lower symmetry was looked for, except any that an order of spins or orbitals brings, so the crystal may be unstable against one.", "The hull is built from a list of measured and predicted phases of these elements, in the same method. Most of those were relaxed by a learned potential and then loosely by DFT, which in a few left the potential's cell as it was.", "In our tests the cohesive energies of 22 transition metals missed by 0.4 eV per atom on average, and a compound carries its elements' errors in proportion.", "The states at the Fermi level are averaged over about 0.1 eV.", "The formation energy is relative to fcc Rh, hcp Zn and tetragonal In.", "Our list of phases has no other structure of this formula, so none was compared."], "caution": "Some of these results are doubtful; see the notes after them.", "values": {"formation_energy_eV_per_atom": -0.456, "energy_above_hull_meV_per_atom": 38, "cohesive_energy_eV_per_atom": 4.03, "band_gap_eV": 0.0, "states_at_fermi_level_per_eV_per_atom": 0.39, "unenhanced_sommerfeld_coefficient_mJ_per_K2_per_mol_of_atoms": 0.92, "density_g_per_cm3": 9.71, "volume_Å3_per_atom": 17.56, "magnetic_order": "ferromagnetic", "kind_of_order_is_decided_in_this_method": true, "net_moment_μB_per_formula_unit": 0.51, "dimensions_of_bonding": 3, "is_polar": false, "nearest_neighbours_Å": {"Rh–In": 2.7, "Rh–Zn": 2.7}, "neighbours": {"Rh": "6 In (4 at 2.70 and 2 at 2.74 Å), 2 Zn at 2.70 Å and 4 Rh at 3.13 Å [distorted cuboctahedron]", "Zn": "6 Rh at 2.70 Å and 6 In at 3.13 Å", "In": "6 Rh (4 at 2.70 and 2 at 2.74 Å), 4 In at 3.13 Å and 2 Zn at 3.13 Å"}, "lowest_mixture_of_other_formulas": [{"formula": "Rh5In6", "space_group": "P-3m1", "share_of_atoms": 0.73, "formation_energy_eV_per_atom": -0.512, "structure_is_from": "our own calculations"}, {"formula": "Rh2Zn5", "space_group": "Pbam", "share_of_atoms": 0.179, "formation_energy_eV_per_atom": -0.411, "structure_is_by_analogy": true}, {"formula": "Rh3ZnIn2", "space_group": "P4/mmm", "share_of_atoms": 0.092, "formation_energy_eV_per_atom": -0.516, "structure_is_from": "Alexandria"}], "energy_above_that_mixture_meV_per_atom": 38}, "structure": {"cell": {"a": 8.815, "c": 5.479}, "sites": [["Rh", "9d", 0.5, 0, 0.5], ["Zn", "3a", 0, 0, 0], ["In", "9e", 0.5, 0, 0]], "relaxed_in": "r²SCAN", "before_relaxation": {"source": "a calculated one from the Alexandria database", "space_group": "R-3m", "cell": {"a": 8.908, "c": 5.529}, "sites": [["Rh", "9d", 0.5, 0, 0.5], ["Zn", "3a", 0, 0, 0], ["In", "9e", 0.5, 0, 0]]}}, "notes_on_the_results": {"notes": ["DFT often gives a metal weak moments that the real one lacks, so this one's may not be real."]}, "run_times": {"relaxation_and_ground_state": ["The learned potential PET-MAD, first guess at the structure, which DFT may not use (7 atoms): 10 s on 4 vCPUs (AMD EPYC).", "r²SCAN single point, 8 runs: from 8 s (7 atoms, 80 k-points, spin-polarised) to 23 s (7 atoms, 9×9×9 k-mesh, spin-polarised) on 4 vCPUs (AMD EPYC), summing to 2.0 min.", "r²SCAN single point, 3 runs (14 atoms, 128 k-points, spin-polarised, light settings): 11 to 17 s each on 16 vCPUs (AMD EPYC), summing to 43 s.", "r²SCAN relaxation (7 atoms, 7×7×7 k-mesh, spin-polarised, 4 steps): 9 s on 16 vCPUs (AMD EPYC).", "r²SCAN single point with band energies (7 atoms, 9×9×9 k-mesh, bands at 189 k-points, spin-polarised): 17 s on 16 vCPUs (AMD EPYC).", "Together these used 27 vCPU-minutes."]}}